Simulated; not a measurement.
{"formula": "Pd5Sn", "space_group": "Cmme", "property": "plasma frequency and Fermi velocity", "method": {"name": "r²SCAN", "program": "The DFT code and BoltzTraP2 26.3.1", "known_error": "In our tests on 28 metals, its plasma frequencies missed the measured ones by 13% in the median and were mostly too high, most of all in the magnets Fe and FeSn, at 1.7 and 2.6 times the measured."}, "notes": ["BoltzTraP2 interpolated the bands from 9792 irreducible k-points. The sums over the Fermi surface are at 300 K, without spin–orbit coupling. The plasma frequency is Drude's, unscreened. All electrons are taken to have one mean free path λ, which isn't calculated. Correlations that make electrons heavier are left out."], "structure": {"cell": {"a": 5.687, "b": 7.662, "c": 8.607}, "sites": [["Pd", "4a", 0.25, 0, 0], ["Pd", "4g", 0, 0.25, 0.1687], ["Pd", "4g", 0, 0.25, 0.4987], ["Pd", "8l", 0.25, 0, 0.3345], ["Sn", "4g", 0, 0.25, 0.8267]], "relaxed_in": "r²SCAN", "starting_structure": "a calculated one, made by putting other elements into a structure from the Materials Project or the Crystallography Open Database and relaxing it with the learned potential PET-OMat"}, "values": {"plasma_frequency_eV": 3.72, "rms_fermi_velocity_1e5_m_per_s": 4.2, "resistivity_times_mean_free_path_1e-16_ohm_m2": 17.1, "lowest_plasma_frequency_eV": 3.62, "highest_plasma_frequency_eV": 3.87, "resistivity_times_mean_free_path_along_best_axis_1e-16_ohm_m2": 16.2, "resistivity_times_mean_free_path_along_worst_axis_1e-16_ohm_m2": 18.3}, "ground_state": {"method": "r²SCAN", "program": "dft", "energy_above_hull_meV_per_atom": 0, "magnetic_order": "none"}, "notes_on_the_results": {"notes": ["The plasma frequency is 3.87 eV along c, 3.67 along a and 3.62 along b, with a root mean square of 3.72. On their own k-mesh, these sums have 0.47 states per eV and atom at the Fermi level.", "The resistivity times λ is 16.2 × 10⁻¹⁶ Ω m² along a, 17.0 along c and 18.3 along b, with a harmonic mean of 17.1."]}, "run_times": {"this_property": ["r²SCAN single point with band energies, 28 runs (12 atoms, 256 k-points): from 10 s (bands at 82 k-points) to 36 s (bands at 753 k-points) on 16 vCPUs (AMD EPYC), summing to 13 min.", "BoltzTraP2, band interpolation and Boltzmann transport, 4 runs (12 atoms, 11 bands): from 7 s (82 irreducible k-points) to 15 s (1,296 irreducible k-points) on 4 vCPUs (Intel Xeon), summing to 37 s.", "BoltzTraP2, band interpolation and Boltzmann transport, 2 runs (12 atoms, 11 bands): 47 s (3,468 irreducible k-points) and 5.8 min (9,792 irreducible k-points) on 32 vCPUs (AMD EPYC).", "Together these used 7.0 vCPU-hours."]}}